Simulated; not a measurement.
{"formula": "DyNi3Al9", "space_group": "R32", "property": "relaxed structure and formation energy", "method": {"name": "r²SCAN", "program": "our DFT code", "known_error": "On compounds of trivalent lanthanides with 4f in the core in our tests, it missed measured volumes by 1.5% and five formation enthalpies by 0.1 eV per atom on average. Its competing phases and elements may have used one too. Put on one zero, their energies agreed within 0.13 meV per atom in nine of ten, but about one magnetic run in fifty ended in another state."}, "notes": ["A learned potential took the relaxation's first steps, and DFT finished it. No distortion of lower symmetry was looked for, except any that an order of spins or orbitals brings, so the crystal may be unstable against one.", "The hull is built from a list of measured and predicted phases of these elements, in the same method. Most of those were relaxed by a learned potential and then loosely by DFT, which in a few left the potential's cell as it was.", "The states at the Fermi level are averaged over about 0.1 eV.", "A label such as Al1 counts that element's sites, in the structure's order.", "The formation energy is relative to hcp Dy (taken without spin, though weak 5d moments would lower it by about 20 meV per atom), ferromagnetic fcc Ni and fcc Al.", "Our list of phases has no other structure of this formula, so none was compared.", "Dy is calculated as trivalent, with its 4f electrons held in the core, so their moment and levels are left out. Its PAW file is pslibrary's, regenerated with an added f projector that was set by agreement with VASP.", "Holding 4f in the core leaves false steps in formation energy from one lanthanide to the next. The energy above the hull mostly cancels these steps. A frozen 4f shell overstates the lanthanides' contraction. In our r²SCAN tests against measured cells, insulators' volumes were typically 2% too large with Pr or Nd and 1 to 2% too small with Dy to Tm, against 0.5% too large with Y, La or Lu."], "structure": {"cell": {"a": 7.242, "c": 27.237}, "sites": [["Dy", "6c", 0, 0, 0.1668], ["Ni", "18f", 0, 0.3398, 0.4181], ["Al", "6c", 0, 0, 0.052], ["Al", "6c", 0, 0, 0.2817], ["Al", "6c", 0, 0, 0.3871], ["Al", "9d", 0.3342, 0, 0], ["Al", "9e", 0.2084, 0, 0.5], ["Al", "18f", 0, 0.6705, 0.5677]], "relaxed_in": "r²SCAN", "before_relaxation": {"source": "a calculated one from the Open Quantum Materials Database", "space_group": "R32", "cell": {"a": 7.279, "c": 27.419}, "sites": [["Dy", "6c", 0, 0, 0.1669], ["Ni", "18f", 0.0001, 0.34, 0.4183], ["Al", "6c", 0, 0, 0.0517], ["Al", "6c", 0, 0, 0.282], ["Al", "6c", 0, 0, 0.3867], ["Al", "9d", 0.3345, 0, 0], ["Al", "9e", 0.2087, 0, 0.5], ["Al", "18f", 0.0002, 0.6704, 0.5675]]}}, "values": {"formation_energy_eV_per_atom": -0.558, "energy_above_hull_meV_per_atom": 0, "band_gap_eV": 0.0, "states_at_fermi_level_per_eV_per_atom": 0.17, "unenhanced_sommerfeld_coefficient_mJ_per_K2_per_mol_of_atoms": 0.41, "density_g_per_cm3": 4.68, "volume_Å3_per_atom": 15.86, "magnetic_order_without_4f_moments": "none", "dimensions_of_bonding": 3, "is_polar": false, "nearest_neighbours_Å": {"Ni–Al": 2.31, "Dy–Al": 2.97}, "neighbours": {"Dy": "11 Al (3 at 2.97, 6 at 3.05 and 2 at 3.13 Å) and 6 Ni at 3.27 Å", "Ni": "8 Al at 2.31 to 2.60 Å and 2 Dy at 3.27 Å", "Al1 and Al2": "3 Ni at 2.55 to 2.56 Å, 7 Al at 2.74 to 2.87 Å and 1 Dy at 3.13 Å", "Al3": "3 Ni at 2.60 Å and 7 Al (3 at 2.69, 3 at 2.82 and 1 at 2.87 Å)", "Al4": "2 Ni at 2.31 Å (179° apart) and 6 Al (2 at 2.79, 2 at 2.80 and 2 at 2.82 Å)", "Al5": "2 Ni at 2.42 Å, 6 Al (2 at 2.61 and 4 at 2.79 Å) and 2 Dy at 2.97 Å", "Al6": "3 Ni (1 at 2.43 and 2 at 2.45 Å), 5 Al at 2.69 to 2.79 Å and 2 Dy at 3.05 Å"}, "lowest_mixture_of_other_formulas": [{"formula": "Dy4Ni6Al23", "space_group": "C2/m", "share_of_atoms": 0.635, "formation_energy_eV_per_atom": -0.547, "structure_is_by_analogy": true}, {"formula": "NiAl3", "space_group": "Pnma", "share_of_atoms": 0.205, "formation_energy_eV_per_atom": -0.412, "structure_is_from": "the Materials Project"}, {"formula": "Ni2Al3", "space_group": "P-3m1", "share_of_atoms": 0.16, "formation_energy_eV_per_atom": -0.64, "structure_is_from": "the Materials Project"}], "energy_above_that_mixture_meV_per_atom": -23}, "notes_on_the_results": {"notes": ["The relaxed crystal is itself among the listed phases, one built by analogy with a form of ErNi₃Al₉.", "No lower state came from starting with parallel spins."]}, "run_times": {"relaxation_and_ground_state": ["The learned potential PET-OMat, first guess at the structure, which DFT may not use (26 atoms): 9 s on 4 vCPUs (AMD EPYC).", "Our DFT code, r²SCAN single point, 2 runs (26 atoms): 27 s (108 k-points, light settings) and 36 s (25 k-points, spin-polarised) on 4 vCPUs (AMD EPYC).", "Our DFT code, r²SCAN single point, 3 runs (26 atoms): from 21 s (108 k-points, spin-polarised, light settings) to 25 s (245 k-points) on 16 vCPUs (AMD EPYC), summing to 68 s.", "Our DFT code, r²SCAN relaxation, 2 runs (26 atoms): 16 s (108 k-points, 4 steps) and 25 s (245 k-points, 3 steps) on 16 vCPUs (AMD EPYC).", "Our DFT code, r²SCAN single point with band energies (26 atoms, 128 k-points, bands at 90 k-points): 35 s on 16 vCPUs (AMD EPYC).", "Together these used 43 vCPU-minutes."]}}